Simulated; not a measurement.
{"series": "ZrCpCl3* (Cp is cyclopentadienyl, C5H5), on the clean faces of conductors", "what_changes": "the face", "about": "These values are gathered from the members' own records, and the series may have further members that aren't given here. A pair of members is compared in the methods that have both. The methods disagree on it if two put it in opposite orders, each by more than any stated margin, and it's otherwise too close to tell if one is within that margin. Signs are counted likewise. A percentage is null where the mean size is within the margin. Agreement between methods doesn't show that they're right.", "quantities": [{"quantity": "the energy of ZrCpCl3(g) → ZrCpCl3*, in eV", "methods_and_checks": ["Plane-wave PAW DFT. rev-vdW-DF2 made the structures and vibrations, from starts that learned potentials proposed, and r²SCAN+rVV10, optB88-vdW and RPBE are single points on those structures. optB88-vdW is close kin to rev-vdW-DF2, so their agreement shows little, and RPBE has no dispersion, so it binds large fragments too weakly. A star marks what is adsorbed. Each fragment is alone in its cell on a clean face, where a film that grows is crowded and rough. Energies are electronic, with no zero-point energy unless they say so. Against 9 binding energies of H, O and small molecules on Ru, Rh and Ir, derived from measurements, the mean absolute error was 0.33 eV (29% of the mean size) in rev-vdW-DF2, 0.49 (43%) in r²SCAN+rVV10, 0.33 (29%) in optB88-vdW and 0.29 (25%) in RPBE. In rev-vdW-DF2, all of them were too strong. RPBE's error is mostly that of NH₃ and two alkanes, which it binds too weakly or not at all. In rev-vdW-DF2, 7 differences between them of over 0.2 eV (0.61 on average) were 25% off, and 100% had the right sign. So rev-vdW-DF2 missed our pass mark (0.2 eV and 25%, with differences under 50% off and 85% right in sign). Trends between faces are barely tested. No measured case had a halogen, a precursor or a large ligand, or was on Mo or a compound. In all 26 whole reactions that were checked against tabulated enthalpies (of metal halides, carbonyls and RuO₄), all four methods put the way from the gaseous precursor to the film too far uphill, by a mean 1.6 to 1.9 eV a molecule (47% to 57% of the mean size). Their spread doesn't show this error, and how it's shared among the steps is unknown."], "members": [{"member": "D0₂₃-ZrAl₃(110)", "rev-vdW-DF2": -1.64, "r²SCAN+rVV10": -1.73, "optB88-vdW": -1.66, "RPBE": -0.15}, {"member": "ZrSi₂(021)", "rev-vdW-DF2": -1.55, "r²SCAN+rVV10": -1.54, "optB88-vdW": -1.6, "RPBE": 0.1}], "agreement": {"margin": 0.05, "all methods but RPBE": {"on_each_member's_sign": {"agree": 2, "disagree": 0}, "on_each_pair's_order": {"agree": 1, "disagree": 0}}, "all methods": {"on_each_member's_sign": {"agree": 1, "disagree": 1}, "on_each_pair's_order": {"agree": 1, "disagree": 0}}, "r²SCAN+rVV10 against rev-vdW-DF2": {"on_each_member's_sign": {"agree": 2, "disagree": 0}, "on_each_pair's_order": {"agree": 1, "disagree": 0}, "mean_difference": -0.04, "mean_absolute_difference_as_percent_of_the_mean_size": 3.1, "mean_absolute_difference_in_changes_between_members_as_percent_of_their_mean_size": 111.1}, "optB88-vdW against rev-vdW-DF2": {"on_each_member's_sign": {"agree": 2, "disagree": 0}, "on_each_pair's_order": {"agree": 1, "disagree": 0}, "mean_difference": -0.035, "mean_absolute_difference_as_percent_of_the_mean_size": 2.2, "mean_absolute_difference_in_changes_between_members_as_percent_of_their_mean_size": 33.3}, "RPBE against rev-vdW-DF2": {"on_each_member's_sign": {"agree": 1, "disagree": 1}, "on_each_pair's_order": {"agree": 1, "disagree": 0}, "mean_difference": 1.57, "mean_absolute_difference_as_percent_of_the_mean_size": 98.4, "mean_absolute_difference_in_changes_between_members_as_percent_of_their_mean_size": 177.8}}}]}